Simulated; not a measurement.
{"film": "amorphous In–Ga–Zn oxide (In:Ga:Zn = 1:1:2)", "defect": "an oxygen vacancy", "method": "Plane-wave PAW DFT in VASP 6.6.1, with the potentials In_d, Ga_d_GW, Zn, O and H, at 450 eV, in a periodic amorphous cell of about 72 metal atoms, made self-consistent at the one k-point (¼, ¼, ¼). Each run begins with a rough one in PBEsol, which in a charged cell gives a BRMIX warning, as it starts from neutral atoms. Every run is a single point at a structure that r²SCAN relaxed in our DFT code, in a cell that a learned potential had quenched. A defect's structure is a minimum from a search about one site. It needn't be the lowest there, nor its charge the stable one. The cell has one defect for about 100 O, and a uniform background cancels any charge. Its O are matched to the perfect film's by the least movement, which also names any vacant site, and a distance from the defect is from the nearest of that site and its H. The O K edge is the absorption of X-rays by one O's 1s electron, in the dipole approximation, as the mean of three polarisations. The cell is made self-consistent, without spin, with a whole 1s electron or half of one taken from that O and from the cell, in the meta-GGA r²SCAN or LAK. With that density held, the empty levels are found at four special k-points. A line's energy is its level, plus the cost in total energy of the whole hole in the same functional, plus one constant for each method, which puts crystalline ZnO's highest peak at 537.6 eV, the median of seven published spectra, which span 1.1 eV. Lines are Gaussians, 1 eV wide at half height, and there are no vibrations or excitations of a second electron. Everything is for 528 to 548 eV. The edge is where the cross-section first reaches 0.25 Mb, the mean energy is weighted by it, and a peak is a maximum that stands out by 3% of the highest. An initial-state shift is the depth of r²SCAN's 1s level with no hole, less the mean in the perfect cell. For that, the levels of the half of the atoms that lie furthest from the defect are aligned with the perfect cell's. The O is the hydroxyl's, or at a vacancy the one within 4 Å whose level the vacancy changes most, up or down. It's compared with the O at the same site of the perfect film. A film's spectrum would be the mean over all its O. In, Ga and Zn count as bonded to O within 2.65, 2.35 and 2.5 Å, and to H within 2.45, 2.2 and 2.25, and H to O within 1.3.", "film's_making": "The film is modelled by 8 cubic, periodic and stoichiometric cells of 162 atoms, with no surface and no hydrogen of their own. A learned potential cooled each from a melt, at 30 K/ps from 1,900 to 700 K, at no pressure. Most compositions were cooled more slowly, but those like this one then tend to crystallise. r²SCAN relaxed the cells to zero pressure, though a cube keeps a shear stress of about 1 GPa, and aged them: it put a vacancy (neutral, and +2) or a proton at each O, or a hydride beside each metal atom, relaxed, undid that and relaxed again, and kept any form that was over 0.04 eV lower with no O–O or metal–metal bond. A wider search can still find lower ones. A sputtered or ALD film isn't made so, and its structure may differ.", "known_errors": "At three sites in r²SCAN with a whole hole, a 3×3×3 mesh in place of the four k-points changed the cross-section by 1% on average, and moved the edge and peaks by at most 0.1 eV, though a faint peak can come or go. No larger cell was tried, and no second code has repeated a spectrum.", "lab_check": "Six measured peaks of crystalline β-Ga₂O₃, In₂O₃ and Mg(OH)₂ were compared with our nearest ones. On the scale that we had fixed beforehand, from the highest peaks of ZnO and MgO, r²SCAN's with a whole hole were 1.0 eV off on average, or 30% of the peaks' spacing, which misses our bar of 15%. That matched different peaks of MgO, so after seeing the spectra we set the scale here on ZnO alone. On it the miss is 0.5 eV (15%) with a whole hole in either functional, which is no fresh test. Half a hole does as well on the oxides, but gives no separate first peak in the hydroxide. The heights weren't checked, and we found no measured spectrum of a film like these or of a defect.", "series": "O K edges: oxygen vacancies in amorphous In–Ga–Zn oxide (In:Ga:Zn = 1:1:2)", "cell": {"name": "cell 4, site 83", "atoms_with_no_defect": "In18 Ga18 Zn36 O90", "side_Å": 12.73, "film's_density_g/cm³": 5.67}, "charge": "0", "metals_about_the_vacant_site_in_the_perfect_film": "InGa2", "atoms_within_4_Å_of_the_defect_or_described_below,_by_their_numbers_in_this_cell,_xyz_in_Å": "the vacant site: 0.00 0.00 0.00; Ga 25: -1.03 0.92 0.70; Ga 30: 0.87 0.81 -1.00; In 10: 1.74 -1.30 0.80; O 156: 2.15 -0.53 -1.09; O 119: -2.02 -0.53 1.48; O 152: 0.32 0.86 -2.75; O 150: -0.50 2.13 2.04; O 92: 1.87 2.35 -0.64; O 133: 0.79 -2.88 -0.72; Zn 47: -0.93 -2.56 -1.48; O 115: -2.83 -0.06 -1.28; O 78: 0.55 -2.12 2.24; O 83: -2.44 2.12 0.22; O 87: 2.69 0.53 1.74; Ga 22: -3.17 -1.18 0.11; Ga 21: -1.20 -1.67 2.71; O 95: -2.25 -2.77 -0.11; Zn 64: 2.77 2.38 1.25; Zn 49: -0.57 2.49 -3.01", "about_this_form": ["The perfect film here is a lower form of the cell, to which the search for this defect led."], "O": "atom 78", "is": "the most changed O within 4 Å", "neighbours_(and_how_many_O_each_metal_has)": "Ga at 1.86 Å (4 O), Zn at 1.97 Å (4 O), In at 2.04 Å (5 O)", "from_the_defect_Å": 3.13, "in_the_perfect_film": "Ga at 1.86 Å (4 O), Zn at 1.96 Å (4 O), In at 2.08 Å (6 O)", "moved_from_there_Å": 0.08, "initial-state_shift_in_r²SCAN_eV": 0.15, "of_which_the_change_from_the_perfect_film_eV": 0.25, "absorption_in_the_perfect_film": {"cross-section_in_Mb_at_every_0.5_eV_from_528_eV": {"r²SCAN, whole hole": "0.00 0.00 0.00 0.00 0.00 0.00 0.02 0.08 0.19 0.37 0.69 0.93 0.95 0.97 0.95 0.95 0.93 0.85 0.74 0.68 0.69 0.68 0.64 0.60 0.56 0.51 0.44 0.45 0.48 0.46 0.38 0.32 0.31 0.31 0.29 0.27 0.29 0.31 0.31 0.29 0.31", "r²SCAN, half a hole": "0.00 0.00 0.00 0.00 0.00 0.02 0.06 0.12 0.21 0.39 0.58 0.71 0.84 0.89 0.94 1.07 1.10 1.02 0.90 0.89 0.90 0.86 0.83 0.80 0.75 0.64 0.59 0.65 0.66 0.55 0.44 0.42 0.41 0.36 0.33 0.34 0.36 0.35 0.32 0.32 0.35", "LAK, whole hole": "0.00 0.00 0.00 0.00 0.00 0.01 0.03 0.10 0.21 0.41 0.72 0.92 0.94 0.95 0.96 0.96 0.90 0.79 0.69 0.66 0.67 0.65 0.59 0.55 0.54 0.51 0.44 0.44 0.46 0.44 0.37 0.31 0.29 0.30 0.28 0.26 0.28 0.31 0.31 0.30 0.31"}, "peaks_in_eV_(and_Mb)": {"r²SCAN, whole hole": "534.5 (0.97), 542.1 (0.49)", "r²SCAN, half a hole": "535.8 (1.11), 541.8 (0.67)", "LAK, whole hole": "535.3 (0.96)"}, "edge_eV": {"r²SCAN, whole hole": 532.21, "r²SCAN, half a hole": 532.15, "LAK, whole hole": 532.12}, "mean_energy_eV": {"r²SCAN, whole hole": 538.38, "r²SCAN, half a hole": 538.7, "LAK, whole hole": 538.32}}, "absorption_with_the_defect": {"cross-section_in_Mb_at_every_0.5_eV_from_528_eV": {"r²SCAN, whole hole": "0.00 0.00 0.00 0.00 0.00 0.01 0.08 0.24 0.38 0.44 0.54 0.65 0.68 0.78 0.94 1.00 0.98 0.89 0.83 0.75 0.69 0.69 0.62 0.56 0.54 0.53 0.47 0.42 0.45 0.49 0.44 0.37 0.34 0.33 0.30 0.29 0.29 0.31 0.32 0.31 0.31", "r²SCAN, half a hole": "0.00 0.00 0.00 0.00 0.00 0.03 0.12 0.32 0.47 0.50 0.50 0.51 0.59 0.75 0.81 0.95 1.12 1.07 0.98 0.93 0.94 0.89 0.81 0.77 0.74 0.66 0.57 0.58 0.64 0.61 0.51 0.45 0.43 0.39 0.35 0.35 0.37 0.36 0.34 0.33 0.34", "LAK, whole hole": "0.00 0.00 0.00 0.00 0.00 0.02 0.11 0.26 0.38 0.45 0.56 0.66 0.68 0.76 0.92 1.01 1.00 0.90 0.78 0.68 0.64 0.65 0.59 0.53 0.52 0.51 0.46 0.42 0.44 0.47 0.43 0.36 0.32 0.31 0.30 0.27 0.28 0.30 0.31 0.31 0.32"}, "peaks_in_eV_(and_Mb)": {"r²SCAN, whole hole": "535.6 (1.00), 542.5 (0.49)", "r²SCAN, half a hole": "536.1 (1.12), 542.1 (0.64)", "LAK, whole hole": "535.7 (1.02), 542.5 (0.47)"}, "edge_eV": {"r²SCAN, whole hole": 531.52, "r²SCAN, half a hole": 531.34, "LAK, whole hole": 531.47}, "mean_energy_eV": {"r²SCAN, whole hole": 538.45, "r²SCAN, half a hole": 538.72, "LAK, whole hole": 538.39}}, "change_from_the_perfect_film_eV": {"edge": {"r²SCAN, whole hole": -0.69, "r²SCAN, half a hole": -0.8, "LAK, whole hole": -0.65}, "mean energy": {"r²SCAN, whole hole": 0.08, "r²SCAN, half a hole": 0.02, "LAK, whole hole": 0.07}}, "run_times": ["r²SCAN ground state, with core levels and field gradients, in VASP, 2 runs (161 to 162 atoms): 499 to 654 s each on 16 vCPUs (AMD EPYC, Intel Xeon).", "r²SCAN single point with a core hole, and its absorption at that density, in VASP, 2 runs (161 to 162 atoms): 2,378 to 2,564 s each on 16 vCPUs (AMD EPYC, Intel Xeon).", "r²SCAN single point with half a core hole, and its absorption at that density, in VASP, 2 runs (161 to 162 atoms): 2,140 to 2,209 s each on 16 vCPUs (AMD EPYC).", "LAK single point with a core hole, and its absorption at that density, in VASP, 2 runs (161 to 162 atoms): 2,103 to 2,182 s each on 16 vCPUs (AMD EPYC).", "LAK ground state, with core levels and field gradients, in VASP, 2 runs (161 to 162 atoms): 573 to 597 s each on 16 vCPUs (Intel Xeon)."]}